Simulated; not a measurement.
{"formula": "C17H15NO2S", "space_group": "P-1", "property": "effective masses", "method": {"name": "r²SCAN+rVV10 without spin–orbit coupling or phonons, as the bare bands' conductivity masses, averaged over each edge's carriers at 300 K", "program": "The DFT code and BoltzTraP2 26.3.1"}, "notes": ["A carrier's mass is the harmonic mean over directions.", "The distance to the next band is the least at one k-point, among the states within 0.1 eV of the edge.", "A density-of-states mass gives the effective density of states at 300 K, and can lie under the conductivity mass where a band isn't parabolic.", "Values are capped at 50 mₑ. A heavier mass is only rough, and the interpolation's noise can make it far too light.", "Coordinates of k are in the reciprocal axes of the conventional cell.", "The remaining notes are on the crystal's structure and ground state.", "In a crystal of molecules, the gap in r²SCAN+rVV10 was typically 35 to 45% narrower than by G₀W₀ in our tests."], "values": {"electron_mass_mₑ": 4.7, "electron_masses_by_direction_mₑ": {"at 8° from a": 2.5, "at 10° from c": 4.4, "normal to the ac plane": "over 50"}, "electron_density_of_states_mass_mₑ": 4.6, "effective_density_of_conduction_states_at_300_K_per_cm3": 2.5e+20, "conduction_bottom_at": "zone-boundary point k = (0.5, 0, 0)", "distance_to_the_next_conduction_band_eV": 0.15, "hole_mass_mₑ": 8.2, "hole_masses_by_direction_mₑ": {"at 21° from the normal to the ac plane": 4.5, "at 13° from c": 8.2, "at 11° from the normal to the bc plane": 45}, "hole_density_of_states_mass_mₑ": 6.3, "effective_density_of_valence_states_at_300_K_per_cm3": 4e+20, "valence_top_at": "zone-boundary point k = (0, 0.5, 0)", "distance_to_the_next_valence_band_eV": 0.11}, "structure": {"cell": {"a": 7.572, "b": 9.371, "c": 10.631, "alpha": 77.4, "beta": 72.17, "gamma": 80.77}, "sites": [["C", "2i", -0.0006, 0.1615, 0.3881], ["C", "2i", 0.0461, 0.0882, 0.2801], ["C", "2i", 0.0679, 0.4631, 0.3093], ["C", "2i", 0.0897, 0.958, 0.7616], ["C", "2i", 0.1457, 0.2128, 0.4315], ["C", "2i", 0.1717, 0.3745, 0.3822], ["C", "2i", 0.1896, 0.8124, 0.5446], ["C", "2i", 0.2772, 0.9305, 0.693], ["C", "2i", 0.3071, 0.4291, 0.4316], ["C", "2i", 0.3266, 0.8574, 0.5839], ["C", "2i", 0.3263, 0.6424, 0.1493], ["C", "2i", 0.2991, 0.3476, 0.9953], ["C", "2i", 0.348, 0.4121, 0.8607], ["C", "2i", 0.3763, 0.7039, 0.0132], ["C", "2i", 0.3741, 0.0739, 0.8137], ["C", "2i", 0.4372, 0.2898, 0.0588], ["C", "2i", 0.4649, 0.5826, 0.2128], ["H", "2i", 0.043, 0.5814, 0.7101], ["H", "2i", 0.048, 0.0171, 0.8446], ["H", "2i", 0.1122, 0.1921, 0.5411], ["H", "2i", 0.1919, 0.0644, 0.2275], ["H", "2i", 0.1532, 0.3431, 0.0509], ["H", "2i", 0.2289, 0.7574, 0.4586], ["H", "2i", 0.2795, 0.1484, 0.3964], ["H", "2i", 0.2418, 0.4567, 0.8099], ["H", "2i", 0.2677, 0.7464, 0.9639], ["H", "2i", 0.2896, 0.1709, 0.7778], ["H", "2i", 0.2998, 0.0239, 0.9157], ["H", "2i", 0.4017, 0.2411, 0.1643], ["H", "2i", 0.4721, 0.8406, 0.5284], ["H", "2i", 0.5201, 0.5505, 0.3947], ["H", "2i", 0.5057, 0.1053, 0.815], ["O", "2i", 0.3127, 0.3824, 0.5493], ["O", "2i", 0.4206, 0.9724, 0.7238], ["N", "2i", 0.4257, 0.527, 0.3514], ["S", "2i", 0.0877, 0.65, 0.2408]], "relaxed_in": "r²SCAN+rVV10", "starting_structure": "a measured one from the Crystallography Open Database"}, "ground_state": {"method": "r²SCAN+rVV10", "program": "dft", "energy_above_hull_meV_per_atom": 208, "magnetic_order": "none"}, "notes_on_the_results": {"notes": ["Electrons, whose edge lies at the zone-boundary point k = (0.5, 0, 0): 2.54 mₑ at 8° from a, 4.39 at 10° from c and 60 normal to the ac plane, with a harmonic mean of 4.70. Their density-of-states mass, with all bands and valleys, is 4.57 mₑ. At the edge's own wavevector, the next band lies 0.32 eV higher. Among the states within 0.1 eV of the edge, that vertical distance falls to about 0.15 eV.", "The remaining notes are on the crystal's structure and ground state.", "Its volume ends 7% smaller than in the measured structure from which it began. The calculation leaves out thermal and zero-point expansion."], "on_the_method": {"known_error": "We have no test on crystals of molecules or on bands as narrow as its electrons' and holes', whose masses depend strongly on the functional, and whose real carriers often hop as small polarons."}}, "run_times": {"this_property": ["r²SCAN+rVV10 single point with band energies, 4 runs (72 atoms, 18 k-points): from 22 s (bands at 50 k-points) to 1.8 min (bands at 320 k-points) on 16 vCPUs (Intel Xeon), summing to 4.8 min.", "BoltzTraP2, band interpolation and Boltzmann transport (72 atoms, 6 bands, 312 irreducible k-points): 2 s on 4 vCPUs (Intel Xeon).", "Together these used 77 vCPU-minutes."]}}